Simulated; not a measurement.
{"formula": "Y8AsP3Te4", "space_group": "R-3m", "property": "electric field gradients and quadrupole couplings", "method": {"name": "r²SCAN+rVV10", "program": "dft", "known_error": "In our tests on 74 crystals, 83 quadrupole couplings of various elements lay typically 10% from the measured ones, and within 25% four times in five, though small ones can be far off."}, "notes": ["The gradients are for atoms at rest. Vzz is the tensor's principal value of largest size. A coupling is the size of eQVzz/h, for the isotope's tabulated quadrupole moment Q (Stone, IAEA, INDC(NDS)-0833, 2021). A site's number counts its element's sites in the structure's order.", "Spin–orbit coupling is left out, which can move the gradients at and beside Te. In our tests it moved some heavy elements' by next to nothing, and Bi's in Bi₂Se₃ by over half."], "caution": "Some of these results are doubtful; see the notes after them.", "values": {"sites": {"Y1": {"Vzz_1e21_V_per_m2": 0.25, "asymmetry": 0.0}, "Y2": {"Vzz_1e21_V_per_m2": 0.5, "asymmetry": 0.11}, "As": {"Vzz_1e21_V_per_m2": 0.61, "asymmetry": 0.0, "Vzz_axis": "along c", "isotope": "75As", "quadrupole_coupling_size_MHz": 4.57, "highest_NQR_line_MHz": 2.28}, "P": {"Vzz_1e21_V_per_m2": 0.29, "asymmetry": 0.5}, "Te1": {"Vzz_1e21_V_per_m2": 4.46, "asymmetry": 0.0}, "Te2": {"Vzz_1e21_V_per_m2": 4.15, "asymmetry": 0.35}}}, "structure": {"cell": {"a": 8.26, "c": 21.057}, "sites": [["Y", "6c", 0, 0, 0.2632], ["Y", "18h", 0.1639, 0.8361, 0.5955], ["As", "3a", 0, 0, 0], ["P", "9e", 0.5, 0, 0], ["Te", "3b", 0, 0, 0.5], ["Te", "9d", 0.5, 0, 0.5]], "relaxed_in": "r²SCAN+rVV10", "starting_structure": "a calculated one from the Alexandria database"}, "ground_state": {"method": "r²SCAN+rVV10", "program": "dft", "energy_above_hull_meV_per_atom": 15, "magnetic_order": "none"}, "notes_on_the_results": {"notes": ["At As, a coarser mesh of k-points changes the gradient by 12%.", "By Löwdin's projections, As's p orbital along the axis of Vzz holds 1.37 electrons, and the two across it 1.35 each on average. These counts move charge from anions to cations, so they compare only between sites with like neighbours, and to about 0.03 electron. In our tests an imbalance of under 0.2 electron followed the gradient poorly.", "At Y1, Y2, P, Te1 and Te2, a coarser mesh of k-points may change the gradient by up to a quarter, or by 0.04 × 10²¹ V/m² where it is small."]}, "run_times": {"this_property": ["r²SCAN+rVV10 single point with electric field gradients, 2 runs (16 atoms): 17 s (6×6×6 k-mesh) and 18 s (448 k-points) on 16 vCPUs (AMD EPYC).", "r²SCAN+rVV10 single point (16 atoms, 8×8×8 k-mesh): 27 s on 16 vCPUs (AMD EPYC).", "Together these used 17 vCPU-minutes."]}}